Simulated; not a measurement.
{"formula": "Cs3SiF7", "space_group": "P4/mbm", "property": "orbital make-up of the electronic states", "method": {"name": "r²SCAN, with Löwdin's projections of the states", "program": "our DFT code", "known_error": "In our tests on 61 crystals, our DFT code and VASP agreed within 0.05 eV on a centre and 1 point on a share nine times in ten, but another choice of orbitals often changes a share by 10 to 60% of itself, and typically moves a centre by 0.1 eV, or by 0.3 for an early metal's d and 0.7 for a metal's p."}, "notes": ["Our DFT code projects the states on free atoms' orbitals, made orthogonal by Löwdin's method, and our own script averages over energy, so counts and shares are approximate.", "A shell's centre is the mean energy of the middle 80% of its filled states, over all its element's atoms, and its marks are the means around their 10% and 90% points. Its count includes its share of the bonds, so a formally empty shell has one too.", "What a shell has below the lowest energy that is counted, as in the 2s bands of N, O and F, is left out, so its count can be short.", "Energies are from the valence-band top, and states are counted down to −12 eV, or −17 for Cs 5p. A shell may have gaps between its marks, so its centre is a mean and needn't be a level. Weight in a distant band can pull a mark far out, and the centre too.", "The shares of the highest filled and the lowest empty state are means over any states that are degenerate with them. Those within 0.3 eV can differ, since a flatter band nearby can outweigh that state.", "The empty d shell of Cs isn't projected on, so the other atoms' shares take in part of that weight.", "These states are calculated without spin–orbit coupling, which would split Cs 5p.", "The remaining notes are on the crystal's structure and ground state.", "The gap of a halide in r²SCAN is typically 25 to 35% too narrow, by our tests."], "caution": "Some of these results are doubtful; see the notes after them.", "structure": {"cell": {"a": 8.256, "c": 6.175}, "sites": [["Cs", "2a", 0, 0, 0], ["Cs", "4h", 0.1935, 0.6935, 0.5], ["Si", "2d", 0, 0.5, 0], ["F", "2b", 0, 0, 0.5], ["F", "4g", 0.1452, 0.6452, 0], ["F", "8k", 0.3973, 0.8973, 0.1953]], "relaxed_in": "r²SCAN", "starting_structure": "a measured one from the Crystallography Open Database"}, "values": {"filled_shells": {"Cs 5p": {"electrons_per_atom": 5.9, "centre_eV": -5.49, "lower_mark_eV": -6.0, "upper_mark_eV": -4.3}, "Si 3p": {"electrons_per_atom": 0.6, "centre_eV": -5.24, "lower_mark_eV": -5.9, "upper_mark_eV": -4.6}, "F 2p": {"electrons_per_atom": 5.7, "centre_eV": -2.78, "lower_mark_eV": -5.6, "upper_mark_eV": -0.6}}, "shares_within_0.3_eV_of_the_valence_band_top_percent": {"F 2p": 94, "the rest": 6}, "shares_within_0.3_eV_of_the_conduction_band_bottom_percent": {"F 2p": 1, "the rest": 99}, "shares_of_the_highest_filled_state_percent": {"F 2p": 93, "the rest": 7}, "shares_of_the_lowest_empty_state_percent": {"the rest": 100}}, "ground_state": {"method": "r²SCAN", "program": "our DFT code", "energy_above_hull_meV_per_atom": 0, "magnetic_order": "none"}, "notes_on_the_results": {"notes": ["The highest energy at which Cs 5p holds most of the states is −5.04 eV, with no empty range between that and the next filled states.", "The rest of the states lies in shells that aren't named, such as most elements' outer s, or in no orbital, as between the atoms. At the conduction-band bottom it is so large that the named shells are a poor description. Most metals' empty p shells aren't projected on, so their neighbours' counts and shares take in part of that weight."]}, "run_times": {"this_property": ["Our DFT code, r²SCAN single point with density of states (22 atoms, 36 k-points, 441-point k-mesh for the density of states): 19 s on 16 vCPUs (AMD EPYC)."]}}